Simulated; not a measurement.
{"material": "amorphous Hf₀.₇Ga₀.₃O₁.₈₅ on 4H-SiC", "family": "amorphous insulators on GaN and silicon carbide", "design": {"channel": "4H-SiC", "host": "Hf", "guest": "Ga", "share": 0.3, "nitrogen": 0}, "what": "one periodic stack of amorphous Hf₀.₇Ga₀.₃O₁.₈₅ and 4H-SiC(0001), with two interfaces", "formula": "Ga10Hf24C120H24O75Si120", "method": "Quenched from the melt with the learned potential PET-MAD, and partly relaxed in r²SCAN with the channel's inner planes held. The barriers use this stack's line-up, HSE06 edges for the channel, and dielectric-dependent PBE0 edges for the vibrating glass. The channel is two mirrored halves, whose backs are capped with hydrogen and face each other across a gap.", "check_against_measurements": {"summary": "Barriers for holes were compared with 18 photoemission values from three groups, mostly of simple oxides on GaN. A change of insulator within one group's values was 0.63 eV off, against 1.03 eV for predicting no change, but among the metal oxides alone it was hardly better than predicting no change. Barriers for electrons failed the same check (1.6 eV off, no better than no change), and oxynitrides, the interface's own dipole and the other properties are unchecked.", "properties": {"barrier for holes": {"bar": "missed, with an error in a change of 0.63 eV, where 0.5 was allowed and predicting no change gives 1.03", "least_change_taken_as_resolved": "0.65 eV"}}, "failed": {"barrier for electrons": "an error in a change of 1.63 eV, against a bar of 0.50 and 1.60 for predicting no change"}}, "known_limit": "Against 12 measured cases on GaN and SiC, ten of this method's conduction edges were within about 0.8 eV, as often high as low. MgO's was about 3 eV too low, and that of an oxide of Al and Ti 1.5 eV too high. So a change in the barrier for electrons between insulators was no better than predicting none.", "caveats": ["By our own rule, a cell is partly crystallised if its cations' strongest Bragg peak is over half a perfect crystal's. Glassy ones have 0.15 to 0.4 of it, and some lie between.", "The hybrid's gaps of these glasses can miss those of real films by about 2 eV either way. Silica's is 9.9 eV against a measured 8.9 (Afanas'ev and Stesmans, 2000), and MgO's barriers on GaN are 2.3 eV for holes and 0.1 for electrons, against a measured 1.2 and 2.8 (Supardan and colleagues, 2019)."], "against_photoemission": "This very pair wasn't compared. In the check's HfO₂ on 4H-SiC, the insulator's conduction edge over the channel's valence edge is 0.23 eV above one group's measured value, and the barrier for holes is 0.57 eV above one group's measured value. This design may miss by another amount.", "quench_ps": 13.8, "partly_crystallised": false, "strongest_bragg_peak_of_the_cations": 0.37, "barriers_ev": {"electrons": 0.415, "holes": 2.416}, "r2scan_gap_at_one_k_point_ev": 3.118, "largest_force_left_ev_angstrom": 0.096, "structure_from_learned_potential": {"lattice_angstrom": [[9.228, 5.328, 0.0], [-9.228, 5.328, 0.0], [0.0, 0.0, 43.242]], "sites_fractional": [["Si", 0.0056, 0.5064, 0.6334], ["Si", 0.1722, 0.8428, 0.6314], ["Si", 0.0013, 0.0027, 0.6346], ["Si", 0.1692, 0.3411, 0.632], ["Si", 0.3339, 0.6748, 0.6327], ["Si", 0.339, 0.171, 0.6323], ["Si", 0.5009, 0.5115, 0.6361], ["Si", 0.6685, 0.8402, 0.6364], ["Si", 0.5041, 0.0064, 0.6327], ["Si", 0.6703, 0.3399, 0.637], ["Si", 0.8398, 0.673, 0.6361], ["Si", 0.8392, 0.1758, 0.6333], ["C", 0.1686, 0.6737, 0.6183], ["C", 0.3389, 0.0062, 0.6173], ["C", 0.168, 0.17, 0.6198], ["C", 0.3357, 0.5072, 0.6189], ["C", 0.5046, 0.8388, 0.6193], ["C", 0.5049, 0.3432, 0.6211], ["C", 0.6715, 0.674, 0.6216], ["C", 0.8354, 0.0041, 0.6206], ["C", 0.6709, 0.1745, 0.6199], ["C", 0.8358, 0.5049, 0.6209], ["C", 0.0019, 0.8387, 0.6192], ["C", 0.0031, 0.3393, 0.618], ["Si", 0.1668, 0.6675, 0.5751], ["Si", 0.3344, 0.0009, 0.5747], ["Si", 0.1663, 0.1666, 0.5756], ["Si", 0.334, 0.5012, 0.5755], ["Si", 0.5013, 0.8341, 0.5757], ["Si", 0.5015, 0.3358, 0.5765], ["Si", 0.6675, 0.668, 0.5767], ["Si", 0.8332, 1.0, 0.5761], ["Si", 0.6674, 0.1686, 0.5759], ["Si", 0.8331, 0.5006, 0.5764], ["Si", 0.9996, 0.834, 0.5756], ["Si", 0.0002, 0.3342, 0.575], ["C", 0.1667, 0.5, 0.5611], ["C", 0.3333, 0.8333, 0.5611], ["C", 0.1667, 1.0, 0.5611], ["C", 0.3333, 0.3333, 0.5611], ["C", 0.5, 0.6667, 0.5611], ["C", 0.5, 0.1667, 0.5611], ["C", 0.6667, 0.5, 0.5611], ["C", 0.8333, 0.8333, 0.5611], ["C", 0.6667, 1.0, 0.5611], ["C", 0.8333, 0.3333, 0.5611], ["C", 0.0, 0.6667, 0.5611], ["C", 0.0, 0.1667, 0.5611], ["Si", 0.1667, 0.5, 0.5173], ["Si", 0.3333, 0.8333, 0.5173], ["Si", 0.1667, 1.0, 0.5173], ["Si", 0.3333, 0.3333, 0.5173], ["Si", 0.5, 0.6667, 0.5173], ["Si", 0.5, 0.1667, 0.5173], ["Si", 0.6667, 0.5, 0.5173], ["Si", 0.8333, 0.8333, 0.5173], ["Si", 0.6667, 1.0, 0.5173], ["Si", 0.8333, 0.3333, 0.5173], ["Si", 0.0, 0.6667, 0.5173], ["Si", 0.0, 0.1667, 0.5173], ["C", 0.1667, 0.6667, 0.5027], ["C", 0.3333, 0.0, 0.5027], ["C", 0.1667, 0.1667, 0.5027], ["C", 0.3333, 0.5, 0.5027], ["C", 0.5, 0.8333, 0.5027], ["C", 0.5, 0.3333, 0.5027], ["C", 0.6667, 0.6667, 0.5027], ["C", 0.8333, 0.0, 0.5027], ["C", 0.6667, 0.1667, 0.5027], ["C", 0.8333, 0.5, 0.5027], ["C", 0.0, 0.8333, 0.5027], ["C", 0.0, 0.3333, 0.5027], ["Si", 0.1667, 0.6667, 0.459], ["Si", 0.3333, 0.0, 0.459], ["Si", 0.1667, 0.1667, 0.459], ["Si", 0.3333, 0.5, 0.459], ["Si", 0.5, 0.8333, 0.459], ["Si", 0.5, 0.3333, 0.459], ["Si", 0.6667, 0.6667, 0.459], ["Si", 0.8333, 0.0, 0.459], ["Si", 0.6667, 0.1667, 0.459], ["Si", 0.8333, 0.5, 0.459], ["Si", 0.0, 0.8333, 0.459], ["Si", 0.0, 0.3333, 0.459], ["C", 1.0, 0.5, 0.4446], ["C", 0.1667, 0.8333, 0.4446], ["C", 0.0, 0.0, 0.4446], ["C", 0.1667, 0.3333, 0.4446], ["C", 0.3333, 0.6667, 0.4446], ["C", 0.3333, 0.1667, 0.4446], ["C", 0.5, 0.5, 0.4446], ["C", 0.6667, 0.8333, 0.4446], ["C", 0.5, 1.0, 0.4446], ["C", 0.6667, 0.3333, 0.4446], ["C", 0.8333, 0.6667, 0.4446], ["C", 0.8333, 0.1667, 0.4446], ["Si", 1.0, 0.5, 0.4008], ["Si", 0.1667, 0.8333, 0.4008], ["Si", 0.0, 0.0, 0.4008], ["Si", 0.1667, 0.3333, 0.4008], ["Si", 0.3333, 0.6667, 0.4008], ["Si", 0.3333, 0.1667, 0.4008], ["Si", 0.5, 0.5, 0.4008], ["Si", 0.6667, 0.8333, 0.4008], ["Si", 0.5, 1.0, 0.4008], ["Si", 0.6667, 0.3333, 0.4008], ["Si", 0.8333, 0.6667, 0.4008], ["Si", 0.8333, 0.1667, 0.4008], ["C", 0.1667, 0.6667, 0.3862], ["C", 0.3333, 0.0, 0.3862], ["C", 0.1667, 0.1667, 0.3862], ["C", 0.3333, 0.5, 0.3862], ["C", 0.5, 0.8333, 0.3862], ["C", 0.5, 0.3333, 0.3862], ["C", 0.6667, 0.6667, 0.3862], ["C", 0.8333, 0.0, 0.3862], ["C", 0.6667, 0.1667, 0.3862], ["C", 0.8333, 0.5, 0.3862], ["C", 0.0, 0.8333, 0.3862], ["C", 0.0, 0.3333, 0.3862], ["H", 0.1667, 0.6667, 0.3615], ["H", 0.3333, 0.0, 0.3615], ["H", 0.1667, 0.1667, 0.3615], ["H", 0.3333, 0.5, 0.3615], ["H", 0.5, 0.8333, 0.3615], ["H", 0.5, 0.3333, 0.3615], ["H", 0.6667, 0.6667, 0.3615], ["H", 0.8333, 0.0, 0.3615], ["H", 0.6667, 0.1667, 0.3615], ["H", 0.8333, 0.5, 0.3615], ["H", 0.0, 0.8333, 0.3615], ["H", 0.0, 0.3333, 0.3615], ["Si", 0.9989, 0.4991, 0.9997], ["Si", 0.1716, 0.8339, 0.9995], ["Si", 0.0071, 0.9995, 0.9994], ["Si", 0.1653, 0.332, 0.0009], ["Si", 0.3372, 0.6656, 0.0007], ["Si", 0.3357, 0.1706, 0.0012], ["Si", 0.4967, 0.4974, 0.9985], ["Si", 0.6739, 0.8372, 0.999], ["Si", 0.5023, 0.9987, 0.999], ["Si", 0.6641, 0.3337, 0.0011], ["Si", 0.8365, 0.6692, 0.9984], ["Si", 0.835, 0.1715, 0.9995], ["C", 0.1692, 0.6665, 0.0137], ["C", 0.337, 0.0017, 0.014], ["C", 0.1678, 0.1666, 0.015], ["C", 0.3342, 0.4992, 0.0148], ["C", 0.5042, 0.834, 0.014], ["C", 0.5003, 0.3361, 0.0151], ["C", 0.6666, 0.6661, 0.0126], ["C", 0.8395, 0.004, 0.0135], ["C", 0.6661, 0.1664, 0.0143], ["C", 0.833, 0.5013, 0.0143], ["C", 0.0038, 0.8325, 0.0144], ["C", 0.0001, 0.3342, 0.0148], ["Si", 0.1668, 0.6666, 0.0579], ["Si", 0.3341, 0.0003, 0.058], ["Si", 0.1663, 0.1663, 0.0584], ["Si", 0.3339, 0.5, 0.0583], ["Si", 0.5011, 0.8336, 0.058], ["Si", 0.5001, 0.3343, 0.0585], ["Si", 0.6664, 0.6664, 0.0573], ["Si", 0.8347, 0.0009, 0.0577], ["Si", 0.6663, 0.1663, 0.0581], ["Si", 0.8334, 0.5006, 0.058], ["Si", 0.0006, 0.833, 0.0579], ["Si", 0.9996, 0.3332, 0.0583], ["C", 0.1667, 0.5, 0.0727], ["C", 0.3333, 0.8333, 0.0727], ["C", 0.1667, 1.0, 0.0727], ["C", 0.3333, 0.3333, 0.0727], ["C", 0.5, 0.6667, 0.0727], ["C", 0.5, 0.1667, 0.0727], ["C", 0.6667, 0.5, 0.0727], ["C", 0.8333, 0.8333, 0.0727], ["C", 0.6667, 1.0, 0.0727], ["C", 0.8333, 0.3333, 0.0727], ["C", 0.0, 0.6667, 0.0727], ["C", 0.0, 0.1667, 0.0727], ["Si", 0.1667, 0.5, 0.1165], ["Si", 0.3333, 0.8333, 0.1165], ["Si", 0.1667, 1.0, 0.1165], ["Si", 0.3333, 0.3333, 0.1165], ["Si", 0.5, 0.6667, 0.1165], ["Si", 0.5, 0.1667, 0.1165], ["Si", 0.6667, 0.5, 0.1165], ["Si", 0.8333, 0.8333, 0.1165], ["Si", 0.6667, 1.0, 0.1165], ["Si", 0.8333, 0.3333, 0.1165], ["Si", 0.0, 0.6667, 0.1165], ["Si", 0.0, 0.1667, 0.1165], ["C", 0.1667, 0.6667, 0.131], ["C", 0.3333, 0.0, 0.131], ["C", 0.1667, 0.1667, 0.131], ["C", 0.3333, 0.5, 0.131], ["C", 0.5, 0.8333, 0.131], ["C", 0.5, 0.3333, 0.131], ["C", 0.6667, 0.6667, 0.131], ["C", 0.8333, 0.0, 0.131], ["C", 0.6667, 0.1667, 0.131], ["C", 0.8333, 0.5, 0.131], ["C", 0.0, 0.8333, 0.131], ["C", 0.0, 0.3333, 0.131], ["Si", 0.1667, 0.6667, 0.1747], ["Si", 0.3333, 0.0, 0.1747], ["Si", 0.1667, 0.1667, 0.1747], ["Si", 0.3333, 0.5, 0.1747], ["Si", 0.5, 0.8333, 0.1747], ["Si", 0.5, 0.3333, 0.1747], ["Si", 0.6667, 0.6667, 0.1747], ["Si", 0.8333, 0.0, 0.1747], ["Si", 0.6667, 0.1667, 0.1747], ["Si", 0.8333, 0.5, 0.1747], ["Si", 0.0, 0.8333, 0.1747], ["Si", 0.0, 0.3333, 0.1747], ["C", 1.0, 0.5, 0.1891], ["C", 0.1667, 0.8333, 0.1891], ["C", 0.0, 0.0, 0.1891], ["C", 0.1667, 0.3333, 0.1891], ["C", 0.3333, 0.6667, 0.1891], ["C", 0.3333, 0.1667, 0.1891], ["C", 0.5, 0.5, 0.1891], ["C", 0.6667, 0.8333, 0.1891], ["C", 0.5, 1.0, 0.1891], ["C", 0.6667, 0.3333, 0.1891], ["C", 0.8333, 0.6667, 0.1891], ["C", 0.8333, 0.1667, 0.1891], ["Si", 1.0, 0.5, 0.2329], ["Si", 0.1667, 0.8333, 0.2329], ["Si", 0.0, 0.0, 0.2329], ["Si", 0.1667, 0.3333, 0.2329], ["Si", 0.3333, 0.6667, 0.2329], ["Si", 0.3333, 0.1667, 0.2329], ["Si", 0.5, 0.5, 0.2329], ["Si", 0.6667, 0.8333, 0.2329], ["Si", 0.5, 1.0, 0.2329], ["Si", 0.6667, 0.3333, 0.2329], ["Si", 0.8333, 0.6667, 0.2329], ["Si", 0.8333, 0.1667, 0.2329], ["C", 0.1667, 0.6667, 0.2475], ["C", 0.3333, 0.0, 0.2475], ["C", 0.1667, 0.1667, 0.2475], ["C", 0.3333, 0.5, 0.2475], ["C", 0.5, 0.8333, 0.2475], ["C", 0.5, 0.3333, 0.2475], ["C", 0.6667, 0.6667, 0.2475], ["C", 0.8333, 0.0, 0.2475], ["C", 0.6667, 0.1667, 0.2475], ["C", 0.8333, 0.5, 0.2475], ["C", 0.0, 0.8333, 0.2475], ["C", 0.0, 0.3333, 0.2475], ["H", 0.1667, 0.6667, 0.2722], ["H", 0.3333, 0.0, 0.2722], ["H", 0.1667, 0.1667, 0.2722], ["H", 0.3333, 0.5, 0.2722], ["H", 0.5, 0.8333, 0.2722], ["H", 0.5, 0.3333, 0.2722], ["H", 0.6667, 0.6667, 0.2722], ["H", 0.8333, 0.0, 0.2722], ["H", 0.6667, 0.1667, 0.2722], ["H", 0.8333, 0.5, 0.2722], ["H", 0.0, 0.8333, 0.2722], ["H", 0.0, 0.3333, 0.2722], ["O", 0.5092, 0.625, 0.7459], ["O", 0.3888, 0.4175, 0.8997], ["O", 0.4261, 0.8392, 0.7272], ["Hf", 0.0546, 0.4038, 0.705], ["O", 0.7178, 0.1326, 0.7232], ["O", 0.8644, 0.6895, 0.6739], ["O", 0.2027, 0.4203, 0.8434], ["O", 0.1941, 0.8441, 0.9614], ["O", 0.2125, 0.0373, 0.7202], ["O", 0.9373, 0.0218, 0.7975], ["Hf", 0.3309, 0.0764, 0.8246], ["Hf", 0.0187, 0.8265, 0.7028], ["O", 0.1615, 0.7727, 0.7223], ["O", 0.2227, 0.0378, 0.7825], ["Hf", 0.6373, 0.4821, 0.7973], ["O", 0.7212, 0.07, 0.85], ["Ga", 0.6174, 0.8009, 0.8811], ["Hf", 0.2031, 0.1996, 0.6969], ["O", 0.3362, 0.1611, 0.6698], ["O", 0.2637, 0.6193, 0.7842], ["O", 0.6002, 0.8543, 0.7981], ["O", 0.5422, 0.1962, 0.8521], ["Ga", 0.2461, 0.7581, 0.7581], ["O", 0.6544, 0.692, 0.908], ["Hf", 0.8221, 0.0368, 0.7042], ["Hf", 0.7221, 0.2481, 0.8286], ["O", 0.0009, 0.1126, 0.8541], ["O", 0.947, 0.5167, 0.8999], ["O", 0.2436, 0.2985, 0.7769], ["Hf", 0.2245, 0.0155, 0.9323], ["O", 0.9816, 0.4877, 0.9626], ["O", 0.4891, 0.2465, 0.7981], ["Hf", 0.0307, 0.5254, 0.8041], ["O", 0.7179, 0.1842, 0.9069], ["O", 0.6974, 0.1473, 0.7899], ["Hf", 0.585, 0.9989, 0.7589], ["O", 0.2919, 0.2331, 0.8387], ["O", 0.0693, 0.9907, 0.9042], ["Hf", 0.0076, 0.871, 0.7856], ["O", 0.9027, 0.7443, 0.8897], ["Ga", 0.6858, 0.0111, 0.9392], ["O", 0.0672, 0.7092, 0.7813], ["Hf", 0.1063, 0.238, 0.8139], ["O", 0.0237, 0.9875, 0.9616], ["Hf", 0.821, 0.3814, 0.9319], ["O", 0.2657, 0.6255, 0.9078], ["Hf", 0.3758, 0.2124, 0.7567], ["O", 0.386, 0.9043, 0.7854], ["O", 0.7101, 0.9106, 0.742], ["Hf", 0.6976, 0.3161, 0.7199], ["O", 0.3016, 0.9054, 0.9075], ["O", 0.8143, 0.4557, 0.8096], ["Ga", 0.3474, 0.7975, 0.934], ["O", 0.4708, 0.4767, 0.9598], ["O", 0.8547, 0.1838, 0.6709], ["Hf", 0.1022, 0.5164, 0.8774], ["O", 0.3578, 0.3297, 0.7234], ["O", 0.1809, 0.8626, 0.6691], ["O", 0.497, 0.0074, 0.6701], ["O", 0.4663, 0.5142, 0.8027], ["O", 0.6195, 0.4024, 0.7523], ["Hf", 0.2842, 0.4686, 0.9314], ["Ga", 0.6613, 0.7584, 0.7689], ["Hf", 0.4993, 0.0589, 0.888], ["O", 0.389, 0.932, 0.8474], ["O", 0.0191, 0.3429, 0.793], ["O", 0.0223, 0.5043, 0.6704], ["O", 0.622, 0.5051, 0.8479], ["O", 0.0206, 0.1956, 0.7186], ["O", 0.1629, 0.6486, 0.8387], ["O", 0.1643, 0.3328, 0.9636], ["Ga", 0.9825, 0.9177, 0.8646], ["O", 0.1693, 0.3424, 0.6701], ["Ga", 0.5039, 0.3471, 0.9338], ["O", 0.4626, 0.6855, 0.8541], ["Ga", 0.7734, 0.9654, 0.8222], ["O", 0.9996, 0.9987, 0.6747], ["O", 0.4926, 0.5418, 0.6733], ["Hf", 0.9025, 0.1761, 0.8833], ["O", 0.5046, 0.9804, 0.9603], ["O", 0.8415, 0.6862, 0.9608], ["O", 0.3338, 0.687, 0.6702], ["O", 0.0983, 0.9199, 0.8325], ["Ga", 0.3308, 0.494, 0.7656], ["Hf", 0.3492, 0.9582, 0.702], ["O", 0.8195, 0.1809, 0.9615], ["O", 0.0779, 0.3429, 0.9042], ["Hf", 0.4554, 0.6673, 0.7019], ["Hf", 0.8619, 0.8372, 0.9297], ["O", 0.8232, 0.0002, 0.9111], ["O", 0.666, 0.8515, 0.6758], ["O", 0.6772, 0.4366, 0.9114], ["O", 0.9055, 0.4204, 0.7291], ["O", 0.7743, 0.8462, 0.8529], ["O", 0.3436, 0.6588, 0.9622], ["O", 0.4848, 0.1183, 0.7349], ["O", 0.9399, 0.855, 0.7411], ["O", 0.2502, 0.5238, 0.7254], ["Hf", 0.3799, 0.7682, 0.8229], ["Hf", 0.4024, 0.4495, 0.8517], ["O", 0.4191, 0.1705, 0.9108], ["O", 0.5393, 0.8926, 0.9065], ["O", 0.6503, 0.3331, 0.9631], ["O", 0.6969, 0.8576, 0.9611], ["O", 0.3379, 0.1808, 0.9634], ["Ga", 0.7226, 0.5847, 0.8842], ["O", 0.7769, 0.7028, 0.7894], ["O", 0.9202, 0.3458, 0.8517], ["O", 0.6727, 0.341, 0.6752]]}, "structure_after_r2scan": {"lattice_angstrom": [[9.228, 5.328, 0.0], [-9.228, 5.328, 0.0], [0.0, 0.0, 43.242]], "sites_fractional": [["Si", 0.0034, 0.5032, 0.6334], ["Si", 0.1697, 0.8393, 0.6313], ["Si", 0.9995, 0.9992, 0.6342], ["Si", 0.1674, 0.3373, 0.6319], ["Si", 0.3328, 0.6727, 0.6328], ["Si", 0.3363, 0.1695, 0.6321], ["Si", 0.4987, 0.5071, 0.6356], ["Si", 0.6678, 0.8381, 0.6357], ["Si", 0.5011, 0.0032, 0.633], ["Si", 0.6675, 0.336, 0.6366], ["Si", 0.8368, 0.6692, 0.6356], ["Si", 0.8377, 0.173, 0.6338], ["C", 0.167, 0.6709, 0.6185], ["C", 0.3365, 0.0039, 0.6176], ["C", 0.1659, 0.1675, 0.6193], ["C", 0.3337, 0.5047, 0.619], ["C", 0.5027, 0.8367, 0.6193], ["C", 0.5032, 0.3402, 0.6207], ["C", 0.6692, 0.6708, 0.6214], ["C", 0.8348, 0.0031, 0.6204], ["C", 0.6691, 0.1709, 0.6203], ["C", 0.8338, 0.5017, 0.6208], ["C", 0.0001, 0.8354, 0.6191], ["C", 0.0013, 0.3365, 0.6182], ["Si", 0.1666, 0.6671, 0.5752], ["Si", 0.3341, 0.0005, 0.5748], ["Si", 0.1658, 0.1661, 0.5755], ["Si", 0.3336, 0.5009, 0.5755], ["Si", 0.5008, 0.8338, 0.5757], ["Si", 0.5013, 0.3353, 0.5763], ["Si", 0.6671, 0.6673, 0.5766], ["Si", 0.8334, 0.0002, 0.576], ["Si", 0.6672, 0.1678, 0.5761], ["Si", 0.8328, 0.5, 0.5764], ["Si", 0.9995, 0.8335, 0.5755], ["Si", 0.9999, 0.3337, 0.5751], ["C", 0.1667, 0.5, 0.5611], ["C", 0.3333, 0.8333, 0.5611], ["C", 0.1667, 1.0, 0.5611], ["C", 0.3333, 0.3333, 0.5611], ["C", 0.5, 0.6667, 0.5611], ["C", 0.5, 0.1667, 0.5611], ["C", 0.6667, 0.5, 0.5611], ["C", 0.8333, 0.8333, 0.5611], ["C", 0.6667, 1.0, 0.5611], ["C", 0.8333, 0.3333, 0.5611], ["C", 0.0, 0.6667, 0.5611], ["C", 0.0, 0.1667, 0.5611], ["Si", 0.1667, 0.5, 0.5173], ["Si", 0.3333, 0.8333, 0.5173], ["Si", 0.1667, 1.0, 0.5173], ["Si", 0.3333, 0.3333, 0.5173], ["Si", 0.5, 0.6667, 0.5173], ["Si", 0.5, 0.1667, 0.5173], ["Si", 0.6667, 0.5, 0.5173], ["Si", 0.8333, 0.8333, 0.5173], ["Si", 0.6667, 1.0, 0.5173], ["Si", 0.8333, 0.3333, 0.5173], ["Si", 0.0, 0.6667, 0.5173], ["Si", 0.0, 0.1667, 0.5173], ["C", 0.1667, 0.6667, 0.5027], ["C", 0.3333, 0.0, 0.5027], ["C", 0.1667, 0.1667, 0.5027], ["C", 0.3333, 0.5, 0.5027], ["C", 0.5, 0.8333, 0.5027], ["C", 0.5, 0.3333, 0.5027], ["C", 0.6667, 0.6667, 0.5027], ["C", 0.8333, 0.0, 0.5027], ["C", 0.6667, 0.1667, 0.5027], ["C", 0.8333, 0.5, 0.5027], ["C", 0.0, 0.8333, 0.5027], ["C", 0.0, 0.3333, 0.5027], ["Si", 0.1667, 0.6667, 0.459], ["Si", 0.3333, 0.0, 0.459], ["Si", 0.1667, 0.1667, 0.459], ["Si", 0.3333, 0.5, 0.459], ["Si", 0.5, 0.8333, 0.459], ["Si", 0.5, 0.3333, 0.459], ["Si", 0.6667, 0.6667, 0.459], ["Si", 0.8333, 0.0, 0.459], ["Si", 0.6667, 0.1667, 0.459], ["Si", 0.8333, 0.5, 0.459], ["Si", 0.0, 0.8333, 0.459], ["Si", 0.0, 0.3333, 0.459], ["C", 1.0, 0.5, 0.4446], ["C", 0.1667, 0.8333, 0.4446], ["C", 0.0, 0.0, 0.4446], ["C", 0.1667, 0.3333, 0.4446], ["C", 0.3333, 0.6667, 0.4446], ["C", 0.3333, 0.1667, 0.4446], ["C", 0.5, 0.5, 0.4446], ["C", 0.6667, 0.8333, 0.4446], ["C", 0.5, 1.0, 0.4446], ["C", 0.6667, 0.3333, 0.4446], ["C", 0.8333, 0.6667, 0.4446], ["C", 0.8333, 0.1667, 0.4446], ["Si", 1.0, 0.5, 0.4008], ["Si", 0.1667, 0.8333, 0.4008], ["Si", 0.0, 0.0, 0.4008], ["Si", 0.1667, 0.3333, 0.4008], ["Si", 0.3333, 0.6667, 0.4008], ["Si", 0.3333, 0.1667, 0.4008], ["Si", 0.5, 0.5, 0.4008], ["Si", 0.6667, 0.8333, 0.4008], ["Si", 0.5, 1.0, 0.4008], ["Si", 0.6667, 0.3333, 0.4008], ["Si", 0.8333, 0.6667, 0.4008], ["Si", 0.8333, 0.1667, 0.4008], ["C", 0.1667, 0.6667, 0.3862], ["C", 0.3333, 0.0, 0.3862], ["C", 0.1667, 0.1667, 0.3862], ["C", 0.3333, 0.5, 0.3862], ["C", 0.5, 0.8333, 0.3862], ["C", 0.5, 0.3333, 0.3862], ["C", 0.6667, 0.6667, 0.3862], ["C", 0.8333, 0.0, 0.3862], ["C", 0.6667, 0.1667, 0.3862], ["C", 0.8333, 0.5, 0.3862], ["C", 0.0, 0.8333, 0.3862], ["C", 0.0, 0.3333, 0.3862], ["H", 0.1667, 0.6667, 0.3615], ["H", 0.3333, 0.0, 0.3615], ["H", 0.1667, 0.1667, 0.3615], ["H", 0.3333, 0.5, 0.3615], ["H", 0.5, 0.8333, 0.3615], ["H", 0.5, 0.3333, 0.3615], ["H", 0.6667, 0.6667, 0.3615], ["H", 0.8333, 0.0, 0.3615], ["H", 0.6667, 0.1667, 0.3615], ["H", 0.8333, 0.5, 0.3615], ["H", 0.0, 0.8333, 0.3615], ["H", 0.0, 0.3333, 0.3615], ["Si", 0.9944, 0.4939, 0.9998], ["Si", 0.1669, 0.829, 0.9998], ["Si", 0.0022, 0.9941, 0.9992], ["Si", 0.1615, 0.3272, 0.001], ["Si", 0.3329, 0.6607, 0.0007], ["Si", 0.3316, 0.1651, 0.0012], ["Si", 0.4932, 0.4921, 0.9987], ["Si", 0.6692, 0.831, 0.9994], ["Si", 0.4986, 0.9932, 0.9989], ["Si", 0.6609, 0.3282, 0.0015], ["Si", 0.832, 0.6633, 0.9991], ["Si", 0.8313, 0.1661, 0.9995], ["C", 0.1652, 0.6618, 0.0136], ["C", 0.3337, 0.9974, 0.0139], ["C", 0.1642, 0.162, 0.0148], ["C", 0.3308, 0.4949, 0.0147], ["C", 0.5002, 0.829, 0.014], ["C", 0.497, 0.3309, 0.0151], ["C", 0.6628, 0.6612, 0.0129], ["C", 0.8354, 0.9992, 0.0134], ["C", 0.663, 0.1615, 0.0144], ["C", 0.8295, 0.4965, 0.0145], ["C", 0.9996, 0.828, 0.0145], ["C", 0.9968, 0.3297, 0.0148], ["Si", 0.166, 0.6656, 0.0578], ["Si", 0.3338, 0.9997, 0.0579], ["Si", 0.1657, 0.1654, 0.0583], ["Si", 0.3333, 0.4993, 0.0583], ["Si", 0.5003, 0.8327, 0.058], ["Si", 0.4994, 0.3334, 0.0585], ["Si", 0.6655, 0.6653, 0.0575], ["Si", 0.8342, 0.0003, 0.0576], ["Si", 0.6657, 0.1653, 0.0581], ["Si", 0.8328, 0.4998, 0.0581], ["Si", 1.0, 0.8323, 0.058], ["Si", 0.999, 0.3324, 0.0582], ["C", 0.1667, 0.5, 0.0727], ["C", 0.3333, 0.8333, 0.0727], ["C", 0.1667, 1.0, 0.0727], ["C", 0.3333, 0.3333, 0.0727], ["C", 0.5, 0.6667, 0.0727], ["C", 0.5, 0.1667, 0.0727], ["C", 0.6667, 0.5, 0.0727], ["C", 0.8333, 0.8333, 0.0727], ["C", 0.6667, 1.0, 0.0727], ["C", 0.8333, 0.3333, 0.0727], ["C", 0.0, 0.6667, 0.0727], ["C", 0.0, 0.1667, 0.0727], ["Si", 0.1667, 0.5, 0.1165], ["Si", 0.3333, 0.8333, 0.1165], ["Si", 0.1667, 1.0, 0.1165], ["Si", 0.3333, 0.3333, 0.1165], ["Si", 0.5, 0.6667, 0.1165], ["Si", 0.5, 0.1667, 0.1165], ["Si", 0.6667, 0.5, 0.1165], ["Si", 0.8333, 0.8333, 0.1165], ["Si", 0.6667, 1.0, 0.1165], ["Si", 0.8333, 0.3333, 0.1165], ["Si", 0.0, 0.6667, 0.1165], ["Si", 0.0, 0.1667, 0.1165], ["C", 0.1667, 0.6667, 0.131], ["C", 0.3333, 0.0, 0.131], ["C", 0.1667, 0.1667, 0.131], ["C", 0.3333, 0.5, 0.131], ["C", 0.5, 0.8333, 0.131], ["C", 0.5, 0.3333, 0.131], ["C", 0.6667, 0.6667, 0.131], ["C", 0.8333, 0.0, 0.131], ["C", 0.6667, 0.1667, 0.131], ["C", 0.8333, 0.5, 0.131], ["C", 0.0, 0.8333, 0.131], ["C", 0.0, 0.3333, 0.131], ["Si", 0.1667, 0.6667, 0.1747], ["Si", 0.3333, 0.0, 0.1747], ["Si", 0.1667, 0.1667, 0.1747], ["Si", 0.3333, 0.5, 0.1747], ["Si", 0.5, 0.8333, 0.1747], ["Si", 0.5, 0.3333, 0.1747], ["Si", 0.6667, 0.6667, 0.1747], ["Si", 0.8333, 0.0, 0.1747], ["Si", 0.6667, 0.1667, 0.1747], ["Si", 0.8333, 0.5, 0.1747], ["Si", 0.0, 0.8333, 0.1747], ["Si", 0.0, 0.3333, 0.1747], ["C", 1.0, 0.5, 0.1891], ["C", 0.1667, 0.8333, 0.1891], ["C", 0.0, 0.0, 0.1891], ["C", 0.1667, 0.3333, 0.1891], ["C", 0.3333, 0.6667, 0.1891], ["C", 0.3333, 0.1667, 0.1891], ["C", 0.5, 0.5, 0.1891], ["C", 0.6667, 0.8333, 0.1891], ["C", 0.5, 1.0, 0.1891], ["C", 0.6667, 0.3333, 0.1891], ["C", 0.8333, 0.6667, 0.1891], ["C", 0.8333, 0.1667, 0.1891], ["Si", 1.0, 0.5, 0.2329], ["Si", 0.1667, 0.8333, 0.2329], ["Si", 0.0, 0.0, 0.2329], ["Si", 0.1667, 0.3333, 0.2329], ["Si", 0.3333, 0.6667, 0.2329], ["Si", 0.3333, 0.1667, 0.2329], ["Si", 0.5, 0.5, 0.2329], ["Si", 0.6667, 0.8333, 0.2329], ["Si", 0.5, 1.0, 0.2329], ["Si", 0.6667, 0.3333, 0.2329], ["Si", 0.8333, 0.6667, 0.2329], ["Si", 0.8333, 0.1667, 0.2329], ["C", 0.1667, 0.6667, 0.2475], ["C", 0.3333, 0.0, 0.2475], ["C", 0.1667, 0.1667, 0.2475], ["C", 0.3333, 0.5, 0.2475], ["C", 0.5, 0.8333, 0.2475], ["C", 0.5, 0.3333, 0.2475], ["C", 0.6667, 0.6667, 0.2475], ["C", 0.8333, 0.0, 0.2475], ["C", 0.6667, 0.1667, 0.2475], ["C", 0.8333, 0.5, 0.2475], ["C", 0.0, 0.8333, 0.2475], ["C", 0.0, 0.3333, 0.2475], ["H", 0.1667, 0.6667, 0.2722], ["H", 0.3333, 0.0, 0.2722], ["H", 0.1667, 0.1667, 0.2722], ["H", 0.3333, 0.5, 0.2722], ["H", 0.5, 0.8333, 0.2722], ["H", 0.5, 0.3333, 0.2722], ["H", 0.6667, 0.6667, 0.2722], ["H", 0.8333, 0.0, 0.2722], ["H", 0.6667, 0.1667, 0.2722], ["H", 0.8333, 0.5, 0.2722], ["H", 0.0, 0.8333, 0.2722], ["H", 0.0, 0.3333, 0.2722], ["O", 0.4915, 0.6022, 0.7464], ["O", 0.3785, 0.398, 0.8995], ["O", 0.4109, 0.8096, 0.728], ["Hf", 0.0274, 0.3753, 0.7033], ["O", 0.7015, 0.1084, 0.7231], ["O", 0.8577, 0.6822, 0.6734], ["O", 0.1906, 0.3961, 0.8423], ["O", 0.1863, 0.8372, 0.9618], ["O", 0.2071, 0.0218, 0.7192], ["O", 0.9184, 0.9922, 0.7983], ["Hf", 0.3158, 0.0488, 0.8239], ["Hf", 0.0118, 0.8145, 0.7024], ["O", 0.1473, 0.7517, 0.7227], ["O", 0.2031, 0.0099, 0.7822], ["Hf", 0.6218, 0.4529, 0.7967], ["O", 0.7121, 0.0461, 0.8503], ["Ga", 0.6023, 0.7765, 0.8813], ["Hf", 0.1925, 0.1862, 0.6968], ["O", 0.3304, 0.1637, 0.6693], ["O", 0.2439, 0.5889, 0.7841], ["O", 0.5829, 0.8263, 0.7978], ["O", 0.5346, 0.1749, 0.8513], ["Ga", 0.226, 0.7313, 0.7588], ["O", 0.6413, 0.6719, 0.9087], ["Hf", 0.8093, 0.017, 0.7042], ["Hf", 0.7148, 0.2224, 0.8287], ["O", 0.9906, 0.0879, 0.855], ["O", 0.9393, 0.4975, 0.8998], ["O", 0.2228, 0.2707, 0.7774], ["Hf", 0.2178, 0.0026, 0.9325], ["O", 0.9737, 0.4792, 0.9626], ["O", 0.4673, 0.2192, 0.7971], ["Hf", 0.015, 0.4969, 0.8047], ["O", 0.7091, 0.1659, 0.9069], ["O", 0.6757, 0.1179, 0.7903], ["Hf", 0.5703, 0.9728, 0.7588], ["O", 0.278, 0.205, 0.839], ["O", 0.06, 0.9695, 0.9043], ["Hf", 0.9897, 0.8435, 0.7857], ["O", 0.8886, 0.7237, 0.8904], ["Ga", 0.6795, 0.9989, 0.9395], ["O", 0.0479, 0.6804, 0.7817], ["Hf", 0.0885, 0.2097, 0.8141], ["O", 0.0154, 0.9787, 0.9614], ["Hf", 0.8144, 0.3656, 0.9325], ["O", 0.2606, 0.6089, 0.9074], ["Hf", 0.3551, 0.1824, 0.7559], ["O", 0.3666, 0.8773, 0.7858], ["O", 0.701, 0.8907, 0.7423], ["Hf", 0.6784, 0.2911, 0.719], ["O", 0.2945, 0.8906, 0.9077], ["O", 0.7986, 0.4288, 0.8099], ["Ga", 0.3452, 0.7839, 0.9328], ["O", 0.466, 0.4665, 0.96], ["O", 0.8558, 0.1831, 0.672], ["Hf", 0.0934, 0.4951, 0.8779], ["O", 0.3433, 0.3138, 0.7251], ["O", 0.1755, 0.854, 0.6692], ["O", 0.4903, 0.001, 0.6706], ["O", 0.4507, 0.4849, 0.8026], ["O", 0.6044, 0.3769, 0.7518], ["Hf", 0.2833, 0.457, 0.9319], ["Ga", 0.6484, 0.7351, 0.7682], ["Hf", 0.4932, 0.0434, 0.888], ["O", 0.3784, 0.9091, 0.8474], ["O", 0.9891, 0.3067, 0.7948], ["O", 0.0173, 0.4978, 0.6705], ["O", 0.6077, 0.4828, 0.848], ["O", 0.0082, 0.1758, 0.7185], ["O", 0.1484, 0.6237, 0.8388], ["O", 0.1587, 0.3255, 0.9636], ["Ga", 0.9706, 0.8941, 0.865], ["O", 0.1655, 0.334, 0.6701], ["Ga", 0.4982, 0.3303, 0.9352], ["O", 0.4485, 0.6618, 0.8541], ["Ga", 0.7538, 0.9347, 0.8225], ["O", 0.9977, 0.9909, 0.6741], ["O", 0.4843, 0.5268, 0.6731], ["Hf", 0.8965, 0.1564, 0.8838], ["O", 0.5011, 0.9726, 0.9602], ["O", 0.8337, 0.6739, 0.9614], ["O", 0.3321, 0.6858, 0.6706], ["O", 0.0839, 0.8935, 0.8326], ["Ga", 0.3183, 0.4669, 0.7669], ["Hf", 0.34, 0.9294, 0.7022], ["O", 0.8147, 0.1718, 0.9613], ["O", 0.0722, 0.3238, 0.9042], ["Hf", 0.4183, 0.623, 0.703], ["Hf", 0.8528, 0.8213, 0.9303], ["O", 0.8141, 0.9829, 0.9117], ["O", 0.6726, 0.8531, 0.6742], ["O", 0.6694, 0.42, 0.9119], ["O", 0.8843, 0.3963, 0.7286], ["O", 0.7592, 0.8202, 0.8534], ["O", 0.3391, 0.6507, 0.9621], ["O", 0.4699, 0.091, 0.7353], ["O", 0.933, 0.8403, 0.7411], ["O", 0.2248, 0.4928, 0.7248], ["Hf", 0.3636, 0.7426, 0.8233], ["Hf", 0.3878, 0.4207, 0.8518], ["O", 0.4146, 0.1554, 0.9108], ["O", 0.5305, 0.8746, 0.9065], ["O", 0.6455, 0.3222, 0.9635], ["O", 0.6888, 0.8456, 0.9613], ["O", 0.3333, 0.1726, 0.963], ["Ga", 0.7083, 0.5647, 0.8844], ["O", 0.7604, 0.6744, 0.7883], ["O", 0.9112, 0.3238, 0.8529], ["O", 0.6667, 0.3319, 0.6748]]}, "definitions": "The barrier for holes is the channel's valence edge less the insulator's, and that for electrons is the insulator's conduction edge less the channel's. By our own rule, the glass's valence edge passes over one filled level for every 20 anions, which in oxides usually puts it 0.2 to 0.7 eV under the highest, and with nitrogen can put it further. Its conduction edge passes over up to as many empty levels that are spread over fewer than ten atoms.", "run_times": ["r²SCAN and HSE06 on the channel's crystal (8 atoms): 8 s on 16 vCPUs (Intel Xeon).", "melt, quench and vibrations of the glass with PET-MAD, 6 runs (114 atoms): 1,248 to 3,515 s each on 4 vCPUs (AMD EPYC, Intel Xeon).", "r²SCAN relaxation of the glass in the DFT code, 6 runs (114 atoms): 141 to 385 s each on 16 vCPUs (AMD EPYC).", "levels of the glass in the DFT code, once with HSE06 and twice with dielectric-dependent PBE0, 6 runs (114 atoms): 635 to 1,113 s each on 16 vCPUs (AMD EPYC, Intel Xeon).", "melt and quench of the insulator on the channel with PET-MAD, 10 runs (277 atoms): 1,128 to 1,745 s each on 16 vCPUs (AMD EPYC).", "r²SCAN relaxation of the stack in the DFT code, 10 runs (373 atoms): 254 to 435 s each on 16 vCPUs (Intel Xeon)."]}